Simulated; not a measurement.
{"material": "amorphous SiO₂/largely crystalline HfO₂ with an oxide layer of 50% Dy and 50% V", "family": "dipole layers between amorphous silica and largely crystalline hafnia", "design": {"dopant": "Dy", "codopant": "V", "share": 50}, "added_cations_1e14_per_cm2": {"Dy": 3.63, "V": 3.63}, "method": "Learned potentials made this structure. NEP89 quenched the two films, and PET-MAD relaxed them, and then, with every mass set to 25 u, melted the middle of the stack at 5000 K, held it at 3200 K for 4.5 ps, cooled it to 1400 K in 9 ps and then to 100 K, and relaxed it. r²SCAN in our DFT code at 500 eV (PAW, Γ point, dipole correction) then relaxed it for up to 12 steps, towards 0.12 eV/Å. Atoms tagged 0 stayed where the potentials put them, and those tagged 2 moved as one body. The undoped stacks' and crystalline oxides' values were calculated beforehand in our DFT code, with the same PAW files. A threshold shift is the vacuum step of a blank, which is the same stack with a layer of HfO₂, less this stack's. The learned potential is poor for open 4f shells, so it melted Y in place of Dy, and only the DFT relaxation tells the two apart. There Dy is trivalent, with its 4f electrons held in the core, so their levels are left out of the gap.", "check_against_measurements": "This method missed its check: for six elements, differences between mean shifts were 0.32 V off, where 0.25 was allowed and predicting no change gives 0.44. That supports a large change's direction, and not its size. The other quantities are unchecked. Measured with Dy alone, in other stacks: about −0.25 V from a 1 nm cap, of which an unknown share reached the interface (Van Elshocht et al., Journal of Vacuum Science and Technology B 27, 209, 2009). No measured shift was compared for V.", "limits": "There is no silicon channel, gate metal or fixed charge, and the layer was put at the interface by hand. The potentials have no explicit long-range electrostatics. PET-MAD's energies favour large dipoles more than r²SCAN's do, so it probably exaggerates differences between layers. The slab's free faces can set its gap. The melt's height is fixed by an assumed volume for each oxide, which the added thickness mostly repeats.", "note": "This is one small glass. Its step scatters from glass to glass by 0.6 to 1.2 V, depending on the layer, so only the mean of many is a prediction. A state's shares are as our DFT code divides it among the atoms, and another division would give other shares.", "caution": "Some of these results are doubtful; see the notes after them.", "zero_of_the_shifts": "The blank only adds HfO₂ to HfO₂, which should shift nothing, yet its vacuum step lies 0.26 ± 0.05 V from that of the stack with no layer, for an unknown cause. So the zero of these shifts is unsure by about that much, and those from the blank were mostly more negative than the measured ones.", "threshold_shift_of_all_cells_V": {"mean": -0.297, "standard_error": 0.083, "cells": 126, "mean_from_the_stack_with_no_layer": -0.037}, "r2SCAN": {"vacuum_step_hafnia_less_silica_eV": -0.825, "slab_gap_eV": 1.521, "highest_filled_state_shares": {"O": 0.95, "Si": 0.01, "Hf": 0.03, "Dy": 0.0, "V": 0.01}, "lowest_empty_state_shares": {"O": 0.26, "Si": 0.03, "Hf": 0.0, "Dy": 0.0, "V": 0.71}, "threshold_shift_V": -0.451, "largest_force_left_eV_per_angstrom": 0.966, "dopants": {"Dy": {"effective_coordination_number": 5.32, "oxygen_bond_angstrom": 2.24, "share_of_its_oxygens_on_Si": 0.32, "share_of_its_oxygens_on_Hf": 0.63}, "V": {"effective_coordination_number": 4.16, "oxygen_bond_angstrom": 1.74, "share_of_its_oxygens_on_Si": 0.41, "share_of_its_oxygens_on_Hf": 0.47}}, "Si_O_Si_bridges": 40, "oxygens_on_one_Si": 16, "O_O_bonds": 0}, "structure_from_the_learned_potentials": {"cell_angstrom": [10.5, 10.5, 30.0], "elements": "O O O O O O Si O Si Si Si O O O O O Si Si Si O O O O O O Si Si Si O O O Si O O O O Si O O O O Si O O O O Si Si O O Si Si O O Si O O O O O Si Si Si Si O O O Si O O O Si O O Hf O O Hf Hf Hf O O O Hf O O O O Hf O O O Hf O O Hf O O O O Hf O Hf O O Hf O O O O O O Hf Hf Hf O Hf Hf O O O Hf Hf O Hf O O O Hf O Hf O O O O O O O O Hf Hf O O Hf O O Dy V O O V Dy O Dy O O O V O O Dy O O V O O O O", "tags": "010001100100101110101101100111011110100001101111011100001100000110101010222211121121122122122121222111221222211122111111122211121211212121222211111111111111111111111111", "positions_angstrom": [[2.609, 7.785, 8.431], [7.213, 2.631, 11.363], [5.663, 5.964, 8.648], [4.306, 8.141, 6.482], [8.296, 1.01, 6.319], [7.707, 5.581, 12.145], [7.754, 5.661, 15.614], [8.242, 5.737, 7.643], [5.286, 4.387, 8.581], [8.022, 9.822, 11.582], [10.488, 8.053, 6.596], [6.395, 3.799, 7.572], [4.333, 3.023, 15.102], [2.153, 3.563, 5.862], [5.27, 3.784, 10.062], [1.193, 9.88, 9.64], [1.247, 4.034, 13.612], [8.825, 5.439, 6.156], [1.313, 8.304, 9.228], [3.838, 4.085, 7.919], [3.786, 0.78, 13.942], [2.367, 2.914, 13.264], [0.274, 1.742, 6.152], [5.071, 1.177, 10.447], [8.791, 4.45, 15.632], [6.728, 1.001, 6.649], [0.624, 3.317, 6.397], [3.315, 10.032, 14.874], [7.905, 6.707, 9.88], [9.462, 10.294, 10.89], [6.477, 1.127, 8.277], [5.839, 0.18, 9.442], [10.384, 3.708, 12.836], [6.94, 9.873, 10.349], [4.824, 2.776, 12.487], [6.797, 8.0, 7.666], [0.185, 3.598, 9.54], [1.538, 8.068, 6.078], [9.853, 0.628, 8.347], [2.889, 5.972, 6.407], [6.051, 10.086, 6.225], [5.12, 7.924, 14.571], [0.306, 2.065, 10.138], [4.785, 4.361, 5.502], [6.546, 0.391, 16.96], [1.287, 4.622, 10.246], [3.823, 2.374, 13.688], [10.461, 0.466, 9.808], [9.567, 6.902, 5.858], [9.246, 4.303, 10.008], [7.407, 6.987, 13.02], [8.65, 5.618, 10.809], [9.976, 4.324, 5.827], [4.895, 9.647, 8.547], [7.15, 6.618, 8.46], [6.222, 2.207, 5.665], [4.824, 7.307, 16.032], [3.787, 8.703, 14.029], [7.487, 4.775, 5.393], [0.604, 3.731, 7.951], [3.409, 4.463, 6.385], [5.507, 8.925, 7.228], [6.265, 3.812, 5.952], [5.644, 2.582, 11.103], [5.809, 7.13, 13.309], [0.049, 7.833, 8.248], [7.852, 0.319, 12.828], [2.859, 7.511, 6.847], [1.61, 7.483, 10.637], [9.984, 9.557, 6.247], [7.998, 8.292, 12.22], [9.77, 0.587, 6.74], [8.876, 3.635, 22.593], [1.883, 8.886, 22.6], [7.127, 10.3, 23.078], [3.627, 1.24, 24.607], [3.575, 2.139, 20.943], [0.318, 0.662, 19.168], [1.85, 3.415, 20.47], [5.378, 2.387, 24.181], [1.791, 7.232, 19.019], [0.154, 2.238, 20.522], [3.632, 8.932, 24.558], [9.104, 8.014, 17.366], [2.154, 10.072, 19.114], [1.88, 6.164, 22.79], [7.129, 6.491, 24.602], [9.073, 4.446, 18.87], [7.128, 5.05, 23.076], [1.879, 3.637, 22.595], [7.048, 2.296, 14.593], [5.382, 3.633, 22.594], [3.628, 10.299, 23.081], [7.466, 9.017, 18.254], [8.878, 8.884, 22.596], [7.025, 6.024, 19.22], [0.13, 6.491, 24.604], [5.377, 0.913, 22.792], [7.129, 1.242, 24.602], [9.989, 9.26, 18.705], [0.181, 6.074, 19.427], [3.669, 7.554, 20.714], [8.878, 2.388, 24.178], [3.63, 3.682, 24.552], [0.118, 7.529, 20.898], [1.881, 7.636, 24.182], [1.879, 0.914, 22.792], [0.128, 1.242, 24.605], [3.63, 6.489, 24.603], [8.845, 1.38, 18.958], [6.37, 3.122, 17.09], [3.548, 4.698, 20.866], [0.129, 10.301, 23.08], [3.629, 5.05, 23.076], [8.878, 8.661, 20.478], [7.029, 7.424, 20.734], [5.337, 3.382, 20.46], [5.526, 8.958, 17.157], [7.17, 4.728, 20.877], [2.171, 1.904, 19.008], [5.017, 9.919, 18.962], [5.379, 7.636, 24.178], [1.879, 2.387, 24.18], [0.128, 8.932, 24.556], [5.376, 8.599, 20.487], [3.675, 10.128, 21.002], [4.976, 1.802, 19.018], [8.878, 0.911, 22.79], [1.891, 8.608, 20.496], [5.377, 8.885, 22.593], [6.908, 0.676, 18.934], [7.165, 10.027, 20.784], [5.379, 6.162, 22.788], [0.203, 4.744, 20.988], [7.126, 8.933, 24.552], [8.866, 7.016, 19.221], [7.129, 3.684, 24.554], [5.411, 7.349, 18.715], [0.126, 3.684, 24.551], [0.128, 5.052, 23.077], [8.879, 7.636, 24.181], [8.88, 6.163, 22.79], [0.092, 10.088, 20.956], [8.825, 3.186, 20.388], [10.004, 6.292, 11.453], [3.929, 9.967, 16.349], [8.556, 2.581, 12.992], [1.161, 5.963, 11.332], [1.815, 5.499, 12.823], [1.229, 4.308, 15.164], [3.55, 0.898, 19.63], [3.591, 6.031, 19.059], [9.473, 9.494, 15.913], [7.595, 0.185, 15.086], [7.01, 2.236, 20.416], [1.605, 4.586, 18.777], [8.149, 6.787, 14.463], [0.174, 0.265, 15.626], [5.427, 4.727, 18.985], [10.385, 6.447, 17.275], [0.012, 4.294, 16.865], [7.592, 6.494, 17.023], [9.764, 1.253, 14.616], [6.023, 3.335, 15.553], [0.414, 1.134, 17.039], [6.327, 5.015, 15.13], [6.273, 9.013, 15.068], [1.66, 10.144, 14.946]]}, "structure_after_r2SCAN": {"cell_angstrom": [10.5, 10.5, 30.0], "elements": "O O O O O O Si O Si Si Si O O O O O Si Si Si O O O O O O Si Si Si O O O Si O O O O Si O O O O Si O O O O Si Si O O Si Si O O Si O O O O O Si Si Si Si O O O Si O O O Si O O Hf O O Hf Hf Hf O O O Hf O O O O Hf O O O Hf O O Hf O O O O Hf O Hf O O Hf O O O O O O Hf Hf Hf O Hf Hf O O O Hf Hf O Hf O O O Hf O Hf O O O O O O O O Hf Hf O O Hf O O Dy V O O V Dy O Dy O O O V O O Dy O O V O O O O", "tags": "010001100100101110101101100111011110100001101111011100001100000110101010222211121121122122122121222111221222211122111111122211121211212121222211111111111111111111111111", "positions_angstrom": [[2.609, 7.785, 8.431], [7.271, 2.647, 11.274], [5.663, 5.964, 8.648], [4.306, 8.141, 6.482], [8.296, 1.01, 6.319], [7.674, 5.487, 12.054], [7.439, 5.387, 15.273], [8.242, 5.737, 7.643], [5.286, 4.387, 8.581], [7.986, 9.803, 11.506], [10.488, 8.053, 6.596], [6.395, 3.799, 7.572], [4.26, 2.572, 15.059], [2.153, 3.563, 5.862], [5.267, 3.784, 10.052], [1.201, 9.866, 9.635], [1.27, 3.94, 13.48], [8.825, 5.439, 6.156], [1.312, 8.296, 9.23], [3.838, 4.085, 7.919], [3.758, 0.63, 13.354], [2.415, 2.873, 13.107], [0.274, 1.742, 6.152], [5.09, 1.185, 10.443], [8.639, 4.324, 14.931], [6.728, 1.001, 6.649], [0.624, 3.317, 6.397], [3.034, 9.927, 14.179], [7.926, 6.674, 9.865], [9.445, 10.231, 10.836], [6.477, 1.127, 8.277], [5.834, 0.178, 9.434], [10.419, 3.671, 12.677], [6.927, 9.812, 10.26], [4.921, 2.827, 12.477], [6.797, 8.0, 7.666], [0.205, 3.559, 9.536], [1.538, 8.068, 6.078], [9.853, 0.628, 8.347], [2.889, 5.972, 6.407], [6.051, 10.086, 6.225], [4.79, 7.897, 13.957], [0.356, 2.035, 10.122], [4.785, 4.361, 5.502], [5.996, 0.551, 16.419], [1.296, 4.62, 10.226], [3.834, 2.235, 13.503], [10.463, 0.446, 9.808], [9.567, 6.902, 5.858], [9.257, 4.266, 9.932], [7.211, 6.939, 12.776], [8.66, 5.547, 10.758], [9.976, 4.324, 5.827], [4.895, 9.647, 8.547], [7.15, 6.618, 8.46], [6.222, 2.207, 5.665], [4.594, 7.265, 15.427], [3.377, 8.522, 13.391], [7.487, 4.775, 5.393], [0.604, 3.731, 7.951], [3.409, 4.463, 6.385], [5.507, 8.925, 7.228], [6.265, 3.812, 5.952], [5.702, 2.588, 11.076], [5.587, 7.034, 12.802], [0.049, 7.833, 8.248], [7.731, 0.288, 12.717], [2.859, 7.511, 6.847], [1.576, 7.452, 10.628], [9.984, 9.557, 6.247], [7.942, 8.248, 12.13], [9.77, 0.587, 6.74], [8.542, 3.71, 22.096], [1.549, 8.961, 22.103], [6.792, 10.374, 22.581], [3.292, 1.315, 24.11], [3.187, 2.188, 20.509], [-0.101, 0.701, 18.678], [1.478, 3.479, 20.002], [5.044, 2.462, 23.684], [1.428, 7.313, 18.491], [-0.206, 2.28, 20.058], [3.298, 9.006, 24.061], [8.876, 7.908, 16.728], [1.792, 10.132, 18.667], [1.546, 6.239, 22.293], [6.795, 6.565, 24.105], [8.8, 4.496, 18.453], [6.794, 5.124, 22.58], [1.545, 3.711, 22.099], [7.012, 2.085, 14.557], [5.047, 3.708, 22.097], [3.294, 10.374, 22.585], [7.128, 8.777, 16.427], [8.544, 8.959, 22.099], [6.711, 6.046, 18.701], [-0.204, 6.565, 24.108], [5.043, 0.987, 22.296], [6.795, 1.316, 24.106], [9.394, 9.387, 18.146], [-0.164, 6.108, 18.922], [3.368, 7.61, 20.146], [8.543, 2.462, 23.681], [3.296, 3.756, 24.055], [-0.196, 7.561, 20.394], [1.546, 7.71, 23.685], [1.545, 0.988, 22.295], [-0.206, 1.316, 24.108], [3.296, 6.563, 24.106], [8.493, 1.543, 18.426], [6.548, 2.853, 17.141], [3.207, 4.775, 20.353], [-0.206, 10.376, 22.584], [3.295, 5.124, 22.58], [8.595, 8.702, 20.008], [6.727, 7.513, 20.207], [4.961, 3.5, 19.983], [5.067, 8.987, 16.533], [6.818, 4.796, 20.386], [1.786, 1.97, 18.547], [4.78, 10.013, 18.404], [5.045, 7.711, 23.681], [1.544, 2.462, 23.683], [-0.206, 9.007, 24.059], [5.083, 8.69, 19.941], [3.376, 10.181, 20.487], [4.515, 1.957, 18.537], [8.544, 0.986, 22.293], [1.584, 8.634, 20.005], [5.043, 8.959, 22.097], [6.434, 1.019, 18.351], [6.897, 10.068, 19.982], [5.045, 6.236, 22.291], [-0.123, 4.81, 20.51], [6.792, 9.007, 24.056], [8.531, 7.147, 18.645], [6.794, 3.758, 24.058], [5.145, 7.46, 18.17], [-0.208, 3.758, 24.055], [-0.206, 5.126, 22.581], [8.545, 7.711, 23.684], [8.545, 6.238, 22.294], [-0.255, 10.116, 20.441], [8.473, 3.227, 19.922], [9.99, 6.235, 11.433], [3.4, 9.841, 15.739], [8.477, 2.764, 13.027], [1.154, 5.93, 11.331], [1.834, 5.453, 12.804], [1.201, 4.118, 15.044], [3.143, 0.986, 19.181], [3.254, 6.104, 18.504], [9.553, 9.315, 15.292], [7.44, -0.135, 14.865], [6.614, 2.32, 19.981], [1.278, 4.637, 18.316], [7.703, 6.729, 14.323], [0.08, 0.215, 15.102], [5.079, 4.804, 18.471], [10.116, 6.284, 16.759], [-0.29, 4.165, 16.504], [7.397, 6.058, 16.722], [9.593, 1.299, 14.33], [5.931, 2.855, 15.599], [0.324, 0.941, 16.598], [6.071, 4.526, 14.996], [5.703, 9.202, 14.319], [1.417, 10.253, 14.07]]}, "notes_on_the_results": {"known_limit": "Where our DFT code holds a lanthanide's 4f shell in the core, it uses pslibrary's PAW files with an added f projector. That projector was set by agreement with VASP, so a repeat in VASP isn't wholly independent. "}, "run_times": ["melt and quench of 2 cells with the learned potential PET-MAD, 64 runs (168 atoms): 2,543 to 5,725 s each on 4 vCPUs (AMD EPYC, Intel Xeon).", "r²SCAN relaxation in our DFT code, 128 runs (168 atoms): 115 to 1,198 s each on 16 vCPUs (AMD EPYC, Intel Xeon).", "HSE06 single point in our DFT code, 4 runs (168 atoms): 693 to 1,513 s each on 16 vCPUs (AMD EPYC, Intel Xeon)."]}